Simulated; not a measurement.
{"formula": "BaAuZnSn2", "space_group": "I-4m2", "property": "plasma frequency and Fermi velocity", "method": {"name": "r²SCAN", "program": "The DFT code and BoltzTraP2 26.3.1", "known_error": "In our tests on 28 metals, its plasma frequencies missed the measured ones by 13% in the median and were mostly too high, most of all in the magnets Fe and FeSn, at 1.7 and 2.6 times the measured."}, "notes": ["BoltzTraP2 interpolated the bands from 957 irreducible k-points. The sums over the Fermi surface are at 300 K, without spin–orbit coupling. The plasma frequency is Drude's, unscreened. All electrons are taken to have one mean free path λ, which isn't calculated. Correlations that make electrons heavier are left out."], "values": {"plasma_frequency_eV": 4.73, "rms_fermi_velocity_1e5_m_per_s": 8.28, "resistivity_times_mean_free_path_1e-16_ohm_m2": 19.0, "lowest_plasma_frequency_eV": 4.42, "highest_plasma_frequency_eV": 4.88, "resistivity_times_mean_free_path_along_best_axis_1e-16_ohm_m2": 18.1, "resistivity_times_mean_free_path_along_worst_axis_1e-16_ohm_m2": 21.1}, "structure": {"cell": {"a": 4.813, "c": 11.347}, "sites": [["Ba", "2a", 0, 0, 0], ["Au", "2c", 0, 0.5, 0.25], ["Zn", "2d", 0, 0.5, 0.75], ["Sn", "4e", 0, 0, 0.3713]], "relaxed_in": "r²SCAN", "starting_structure": "a calculated one from the Alexandria database"}, "ground_state": {"method": "r²SCAN", "program": "dft", "energy_above_hull_meV_per_atom": 28, "magnetic_order": "none"}, "notes_on_the_results": {"notes": ["The plasma frequency is 4.88 eV in the ab plane and 4.42 along c, with a root mean square of 4.73. On their own k-mesh, these sums have 0.33 states per eV and atom at the Fermi level.", "The resistivity times λ is 18.1 × 10⁻¹⁶ Ω m² in the ab plane and 21.1 along c, with a harmonic mean of 19.0."]}, "run_times": {"this_property": ["r²SCAN single point with band energies, 5 runs (5 atoms, 400 k-points): from 18 s (bands at 65 k-points) to 50 s (bands at 320 k-points) on 4 vCPUs (AMD EPYC), summing to 3.1 min.", "r²SCAN single point with band energies, 2 runs (5 atoms, 400 k-points): 11 s (bands at 387 k-points) and 21 s (bands at 957 k-points) on 16 vCPUs (AMD EPYC).", "BoltzTraP2, band interpolation and Boltzmann transport, 4 runs (5 atoms, 4 bands): from 10 s (153 irreducible k-points) to 18 s (957 irreducible k-points) on 4 vCPUs (AMD EPYC), summing to 54 s.", "Together these used 24 vCPU-minutes."]}}